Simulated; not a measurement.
{"formula": "LaAlF6", "space_group": "R-3m", "property": "Bader charges", "method": {"name": "r²SCAN, with Bader's analysis of the density", "program": "our DFT code", "known_error": "In our tests on over 100 crystals, our DFT code's and VASP's mean charges of an element differed by 0.01 e in the median, and by about 0.3 e at most, in perchlorates, where our DFT code's match a calculation with all the electrons."}, "notes": ["A Bader charge is not an oxidation state: in a salt it's usually smaller, and in an alloy it also counts how the atoms share the space.", "Our own script averages the atoms' charges, and gives any maximum of the density on a bond between two like atoms of a non-metal or metalloid to those atoms.", "The remaining notes are on the crystal's structure and ground state.", "The gap of a halide in r²SCAN is typically 25 to 35% too narrow, by our tests."], "structure": {"cell": {"a": 6.92, "c": 6.666}, "sites": [["La", "3a", 0, 0, 0], ["Al", "3b", 0, 0, 0.5], ["F", "18h", 0.1183, 0.8817, 0.6652]], "relaxed_in": "r²SCAN", "starting_structure": "a calculated one from the Alexandria database"}, "values": {"mean_charges_e": {"La": 2.46, "Al": 2.64, "F": -0.85}, "mean_basin_volumes_Å3": {"La": 17.2, "Al": 3.0, "F": 12.0}}, "ground_state": {"method": "r²SCAN", "program": "our DFT code", "energy_above_hull_meV_per_atom": 42, "magnetic_order": "none"}, "run_times": {"this_property": ["Our DFT code, r²SCAN single point with Bader charges (8 atoms, 8×8×8 k-mesh): 12 s on 4 vCPUs (Intel Xeon)."]}}